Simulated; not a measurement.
{"material": "amorphous SiO₂/largely crystalline HfO₂ with an oxide layer of 50% Dy and 50% Sn", "family": "dipole layers between amorphous silica and largely crystalline hafnia", "design": {"dopant": "Sn", "codopant": "Dy", "share": 50}, "added_cations_1e14_per_cm2": {"Dy": 3.63, "Sn": 3.63}, "method": "Learned potentials made this structure. NEP89 quenched the two films, and PET-MAD relaxed them, and then, with every mass set to 25 u, melted the middle of the stack at 5000 K, held it at 3200 K for 4.5 ps, cooled it to 1400 K in 9 ps and then to 100 K, and relaxed it. r²SCAN in our DFT code at 500 eV (PAW, Γ point, dipole correction) then relaxed it for up to 12 steps, towards 0.12 eV/Å. Atoms tagged 0 stayed where the potentials put them, and those tagged 2 moved as one body. The undoped stacks' and crystalline oxides' values were calculated beforehand in our DFT code, with the same PAW files. A threshold shift is the vacuum step of a blank, which is the same stack with a layer of HfO₂, less this stack's. The learned potential is poor for open 4f shells, so it melted Y in place of Dy, and only the DFT relaxation tells the two apart. There Dy is trivalent, with its 4f electrons held in the core, so their levels are left out of the gap.", "check_against_measurements": "This method missed its check: for six elements, differences between mean shifts were 0.32 V off, where 0.25 was allowed and predicting no change gives 0.44. That supports a large change's direction, and not its size. The other quantities are unchecked. Measured with Dy alone, in other stacks: about −0.25 V from a 1 nm cap, of which an unknown share reached the interface (Van Elshocht et al., Journal of Vacuum Science and Technology B 27, 209, 2009). No measured shift was compared for Sn.", "limits": "There is no silicon channel, gate metal or fixed charge, and the layer was put at the interface by hand. The potentials have no explicit long-range electrostatics. PET-MAD's energies favour large dipoles more than r²SCAN's do, so it probably exaggerates differences between layers. The slab's free faces can set its gap. The melt's height is fixed by an assumed volume for each oxide, which the added thickness mostly repeats.", "note": "This is one small glass. Its step scatters from glass to glass by 0.6 to 1.2 V, depending on the layer, so only the mean of many is a prediction. A state's shares are as our DFT code divides it among the atoms, and another division would give other shares.", "caution": "Some of these results are doubtful; see the notes after them.", "zero_of_the_shifts": "The blank only adds HfO₂ to HfO₂, which should shift nothing, yet its vacuum step lies 0.26 ± 0.05 V from that of the stack with no layer, for an unknown cause. So the zero of these shifts is unsure by about that much, and those from the blank were mostly more negative than the measured ones. This layer's mean shift is negative from the blank and positive from the stack with no layer, so the calculation doesn't show which way it moves a threshold.", "threshold_shift_of_all_cells_V": {"mean": -0.231, "standard_error": 0.069, "cells": 121, "mean_from_the_stack_with_no_layer": 0.03}, "r2SCAN": {"vacuum_step_hafnia_less_silica_eV": -1.198, "slab_gap_eV": 3.419, "highest_filled_state_shares": {"Si": 0.0, "O": 0.95, "Hf": 0.04, "Dy": 0.0, "Sn": 0.01}, "lowest_empty_state_shares": {"Si": 0.01, "O": 0.57, "Hf": 0.09, "Dy": 0.03, "Sn": 0.3}, "threshold_shift_V": -0.33, "largest_force_left_eV_per_angstrom": 0.098, "dopants": {"Dy": {"effective_coordination_number": 5.71, "oxygen_bond_angstrom": 2.287, "share_of_its_oxygens_on_Si": 0.32, "share_of_its_oxygens_on_Hf": 0.63}, "Sn": {"effective_coordination_number": 4.87, "oxygen_bond_angstrom": 2.012, "share_of_its_oxygens_on_Si": 0.35, "share_of_its_oxygens_on_Hf": 0.47}}, "Si_O_Si_bridges": 42, "oxygens_on_one_Si": 12, "O_O_bonds": 0}, "structure_from_the_learned_potentials": {"cell_angstrom": [10.5, 10.5, 29.0], "elements": "Si O O O O O O O O O Si O Si O O Si Si Si O O O O Si O O O O O Si O O Si O O O Si Si O O O O O O O O Si O Si O O Si Si Si O Si Si Si Si O O Si O O Si O O O Si O O Si O O O Hf Hf Hf O O Hf Hf O O O O Hf O O O Hf O O Hf O O O Hf O O Hf Hf Hf O Hf O O O O Hf O Hf O O O Hf Hf O O O O Hf O Hf O Hf O O O O Hf O O O O O O O Hf O O O O Hf Hf O Dy Sn O O Dy O O O Sn O Sn O Dy O O Sn O O Dy O O", "tags": "1011111110001011000010010010010011111100010010001011111110001100110001112112111111112222111212121212212112212222211121222121221212221121112112221111111111111111111111", "positions_angstrom": [[6.401, 4.331, 11.438], [1.604, 3.578, 8.478], [8.841, 1.503, 9.794], [9.286, 2.099, 12.395], [7.086, 2.878, 11.404], [8.063, 9.568, 9.524], [7.387, 0.305, 11.678], [5.893, 4.62, 9.939], [5.492, 9.391, 10.386], [5.848, 6.997, 8.841], [1.526, 3.075, 6.945], [8.261, 9.441, 5.214], [6.157, 3.321, 15.87], [1.726, 1.472, 6.88], [9.694, 6.907, 11.826], [0.701, 7.451, 11.745], [8.939, 3.014, 5.86], [4.393, 4.19, 6.887], [9.164, 0.213, 7.337], [5.529, 4.785, 5.828], [1.899, 9.543, 15.23], [5.599, 0.946, 6.042], [9.341, 0.075, 5.719], [2.354, 10.249, 12.547], [7.541, 5.536, 7.398], [2.897, 3.779, 6.281], [3.481, 8.132, 13.903], [0.413, 10.182, 5.457], [8.28, 0.438, 8.657], [10.351, 4.018, 13.688], [4.138, 5.215, 8.12], [7.196, 8.347, 5.846], [0.366, 3.695, 10.94], [7.392, 8.112, 11.609], [0.918, 8.228, 10.282], [8.149, 1.684, 11.276], [1.954, 8.867, 9.185], [3.912, 1.746, 12.222], [1.435, 9.415, 7.697], [3.192, 10.084, 5.809], [8.231, 4.339, 5.156], [5.917, 2.477, 14.503], [5.116, 2.912, 7.583], [6.744, 0.899, 8.372], [8.365, 6.68, 9.601], [7.1, 5.345, 5.838], [7.702, 2.66, 6.884], [7.386, 6.855, 8.342], [2.894, 9.947, 10.019], [7.171, 6.848, 5.158], [1.704, 3.25, 10.06], [4.892, 5.809, 9.422], [2.209, 9.11, 13.655], [4.731, 3.611, 16.598], [4.253, 9.269, 9.386], [8.223, 6.774, 11.216], [7.058, 9.468, 10.808], [1.708, 10.411, 6.441], [7.702, 8.119, 7.375], [9.097, 1.572, 5.068], [2.42, 1.224, 11.893], [1.882, 1.653, 10.405], [4.488, 10.1, 8.038], [6.295, 1.896, 7.18], [3.319, 7.971, 8.858], [6.876, 2.365, 16.981], [5.653, 8.899, 5.864], [4.717, 10.113, 6.429], [10.487, 3.394, 6.371], [1.689, 6.249, 12.007], [0.146, 3.067, 12.42], [2.974, 4.001, 10.652], [4.716, 6.004, 23.932], [4.255, 8.027, 19.571], [2.906, 0.302, 16.651], [6.155, 9.507, 22.405], [7.719, 7.694, 19.774], [10.358, 2.815, 16.21], [1.842, 6.682, 15.735], [7.75, 0.522, 19.808], [2.254, 7.786, 19.608], [8.95, 9.328, 19.842], [6.997, 10.378, 17.94], [1.238, 4.339, 17.948], [2.274, 6.006, 23.88], [0.904, 2.506, 22.4], [9.966, 9.506, 23.932], [5.04, 0.757, 22.114], [2.986, 6.052, 18.705], [5.321, 2.636, 18.311], [6.345, 9.552, 20.236], [10.289, 7.756, 22.117], [3.482, 7.783, 15.92], [5.041, 7.755, 22.118], [4.692, 9.542, 16.352], [10.29, 4.257, 22.116], [0.162, 2.569, 18.173], [2.274, 2.506, 23.873], [8.207, 0.776, 14.828], [8.82, 4.254, 23.509], [6.157, 2.506, 22.41], [7.656, 4.437, 19.83], [9.966, 6.005, 23.931], [4.951, 6.121, 18.645], [1.24, 9.435, 20.261], [5.04, 4.255, 22.117], [2.316, 0.754, 21.918], [2.739, 8.892, 17.719], [0.905, 6.007, 22.406], [2.274, 9.51, 23.878], [3.568, 4.254, 23.506], [7.525, 2.509, 23.888], [7.568, 4.251, 21.925], [9.445, 1.124, 18.96], [2.304, 4.342, 19.772], [10.183, 5.893, 18.501], [7.568, 0.761, 21.925], [1.108, 2.767, 20.086], [7.567, 7.756, 21.924], [4.715, 9.505, 23.929], [3.568, 0.754, 23.503], [5.178, 4.36, 12.53], [6.154, 6.005, 22.407], [6.718, 2.429, 19.965], [3.569, 7.754, 23.507], [7.525, 9.509, 23.878], [9.218, 3.958, 18.711], [2.318, 4.257, 21.919], [0.568, 7.765, 18.283], [8.819, 7.755, 23.508], [9.968, 2.504, 23.929], [10.289, 0.755, 22.114], [8.037, 8.15, 15.428], [1.081, 5.995, 20.246], [4.715, 2.503, 23.932], [4.313, 0.878, 18.261], [8.634, 7.111, 18.04], [0.107, 9.858, 18.671], [7.525, 6.007, 23.88], [6.282, 6.062, 20.32], [8.884, 6.021, 20.184], [2.317, 7.755, 21.923], [0.905, 9.506, 22.404], [8.82, 0.755, 23.508], [1.384, 2.104, 12.845], [10.461, 7.862, 15.838], [5.142, 9.426, 18.381], [4.234, 3.945, 19.383], [7.515, 5.458, 11.842], [1.166, 4.564, 15.518], [6.525, 4.786, 18.201], [3.122, 1.721, 15.331], [7.244, 4.441, 15.41], [4.077, 2.738, 13.892], [6.326, 7.717, 18.222], [7.898, 9.984, 16.169], [1.346, 0.859, 17.835], [7.31, 6.39, 16.467], [4.878, 6.534, 16.585], [2.931, 4.398, 13.89], [3.371, 5.282, 12.086], [0.823, 8.354, 13.151], [4.236, 6.445, 10.754], [8.746, 2.788, 14.773], [9.915, 5.786, 16.361], [9.77, 9.69, 16.842]]}, "structure_after_r2SCAN": {"cell_angstrom": [10.5, 10.5, 29.0], "elements": "Si O O O O O O O O O Si O Si O O Si Si Si O O O O Si O O O O O Si O O Si O O O Si Si O O O O O O O O Si O Si O O Si Si Si O Si Si Si Si O O Si O O Si O O O Si O O Si O O O Hf Hf Hf O O Hf Hf O O O O Hf O O O Hf O O Hf O O O Hf O O Hf Hf Hf O Hf O O O O Hf O Hf O O O Hf Hf O O O O Hf O Hf O Hf O O O O Hf O O O O O O O Hf O O O O Hf Hf O Dy Sn O O Dy O O O Sn O Sn O Dy O O Sn O O Dy O O", "tags": "1011111110001011000010010010010011111100010010001011111110001100110001112112111111112222111212121212212112212222211121222121221212221121112112221111111111111111111111", "positions_angstrom": [[6.44, 4.319, 11.389], [1.604, 3.578, 8.478], [8.871, 1.49, 9.775], [9.345, 2.081, 12.342], [7.146, 2.886, 11.349], [8.052, 9.563, 9.517], [7.39, 0.315, 11.657], [5.932, 4.614, 9.892], [5.478, 9.387, 10.388], [5.848, 6.997, 8.841], [1.526, 3.075, 6.945], [8.261, 9.441, 5.214], [6.282, 3.362, 15.541], [1.726, 1.472, 6.88], [9.669, 6.927, 11.83], [0.682, 7.418, 11.685], [8.939, 3.014, 5.86], [4.393, 4.19, 6.887], [9.164, 0.213, 7.337], [5.529, 4.785, 5.828], [2.102, 9.497, 15.063], [5.599, 0.946, 6.042], [9.341, 0.075, 5.719], [2.274, 10.216, 12.409], [7.541, 5.536, 7.398], [2.897, 3.779, 6.281], [3.581, 8.071, 13.63], [0.413, 10.182, 5.457], [8.28, 0.438, 8.657], [10.418, 4.025, 13.586], [4.138, 5.215, 8.12], [7.196, 8.347, 5.846], [0.376, 3.7, 10.871], [7.366, 8.121, 11.605], [0.897, 8.227, 10.249], [8.184, 1.674, 11.256], [1.95, 8.858, 9.167], [3.954, 1.623, 12.049], [1.435, 9.415, 7.697], [3.192, 10.084, 5.809], [8.231, 4.339, 5.156], [6.007, 2.432, 14.246], [5.116, 2.912, 7.583], [6.744, 0.899, 8.372], [8.365, 6.686, 9.601], [7.1, 5.345, 5.838], [7.702, 2.66, 6.884], [7.386, 6.855, 8.342], [2.883, 9.95, 9.994], [7.171, 6.848, 5.158], [1.721, 3.25, 10.033], [4.917, 5.794, 9.403], [2.303, 9.059, 13.488], [4.905, 3.652, 16.347], [4.248, 9.268, 9.378], [8.202, 6.791, 11.211], [7.046, 9.478, 10.799], [1.708, 10.411, 6.441], [7.702, 8.119, 7.375], [9.097, 1.572, 5.068], [2.433, 1.178, 11.753], [1.862, 1.641, 10.296], [4.488, 10.1, 8.038], [6.295, 1.896, 7.18], [3.317, 7.964, 8.865], [7.108, 2.439, 16.625], [5.653, 8.899, 5.864], [4.717, 10.113, 6.429], [10.487, 3.394, 6.371], [1.651, 6.186, 11.863], [0.19, 3.054, 12.34], [3.004, 3.968, 10.639], [4.982, 6.041, 23.623], [4.507, 8.04, 19.27], [3.125, 0.297, 16.421], [6.421, 9.544, 22.097], [7.951, 7.724, 19.46], [10.578, 2.766, 16.029], [2.041, 6.659, 15.538], [7.981, 0.546, 19.51], [2.504, 7.814, 19.316], [9.172, 9.354, 19.556], [7.217, 10.415, 17.636], [1.474, 4.358, 17.688], [2.541, 6.043, 23.572], [1.171, 2.544, 22.092], [10.233, 9.543, 23.623], [5.306, 0.794, 21.806], [3.241, 6.075, 18.415], [5.57, 2.659, 18.014], [6.581, 9.571, 19.926], [10.555, 7.794, 21.809], [3.668, 7.761, 15.676], [5.308, 7.792, 21.81], [4.9, 9.533, 16.069], [10.557, 4.294, 21.807], [0.421, 2.562, 17.972], [2.541, 2.544, 23.565], [8.382, 0.741, 14.54], [9.087, 4.292, 23.2], [6.424, 2.543, 22.102], [7.895, 4.463, 19.527], [10.233, 6.043, 23.623], [5.203, 6.133, 18.329], [1.478, 9.453, 19.957], [5.307, 4.292, 21.809], [2.582, 0.791, 21.61], [2.981, 8.888, 17.47], [1.172, 6.044, 22.097], [2.541, 9.547, 23.57], [3.834, 4.291, 23.198], [7.792, 2.546, 23.579], [7.835, 4.289, 21.616], [9.667, 1.138, 18.681], [2.568, 4.382, 19.482], [10.41, 5.918, 18.224], [7.834, 0.798, 21.616], [1.395, 2.787, 19.824], [7.834, 7.793, 21.615], [4.982, 9.542, 23.621], [3.835, 0.791, 23.195], [5.185, 4.316, 12.438], [6.421, 6.042, 22.099], [6.959, 2.46, 19.647], [3.836, 7.792, 23.199], [7.791, 9.546, 23.57], [9.473, 3.964, 18.47], [2.584, 4.295, 21.611], [0.811, 7.775, 17.986], [9.086, 7.792, 23.199], [10.235, 2.542, 23.62], [10.555, 0.792, 21.805], [8.276, 8.138, 15.11], [1.336, 6.021, 19.947], [4.982, 2.54, 23.624], [4.564, 0.902, 17.976], [8.883, 7.168, 17.733], [0.319, 9.849, 18.383], [7.792, 6.044, 23.572], [6.528, 6.098, 20.008], [9.122, 6.06, 19.875], [2.584, 7.793, 21.615], [1.172, 9.543, 22.095], [9.087, 0.793, 23.2], [1.454, 2.106, 12.73], [10.642, 7.846, 15.554], [5.383, 9.439, 18.085], [4.498, 3.97, 19.087], [7.5, 5.476, 11.834], [1.318, 4.542, 15.329], [6.792, 4.816, 17.885], [3.274, 1.721, 15.12], [7.349, 4.478, 15.05], [4.174, 2.72, 13.642], [6.566, 7.742, 17.897], [8.11, 9.951, 15.873], [1.577, 0.846, 17.601], [7.544, 6.39, 16.152], [5.11, 6.544, 16.287], [2.995, 4.363, 13.763], [3.376, 5.309, 12.02], [0.885, 8.272, 13.12], [4.283, 6.451, 10.735], [8.892, 2.766, 14.725], [10.069, 5.765, 16.098], [9.977, 9.693, 16.555]]}, "notes_on_the_results": {"known_limit": "Where our DFT code holds a lanthanide's 4f shell in the core, it uses pslibrary's PAW files with an added f projector. That projector was set by agreement with VASP, so a repeat in VASP isn't wholly independent. "}, "run_times": ["melt and quench of 2 cells with the learned potential PET-MAD, 64 runs (166 atoms): 2,540 to 7,335 s each on 4 vCPUs (AMD EPYC, Intel Xeon).", "r²SCAN relaxation in our DFT code, 127 runs (166 atoms): 110 to 2,167 s each on 16 vCPUs (AMD EPYC, Intel Xeon).", "HSE06 single point in our DFT code, 3 runs (166 atoms): 571 to 743 s each on 16 vCPUs (AMD EPYC)."]}